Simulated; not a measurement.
{"formula": "GaAlAs2", "space_group": "P-4m2", "property": "barrier to an ion's migration", "of": {"ion": "Al", "charge": 3, "mechanism": "interstitial", "path": "the easiest that leads in all three directions"}, "method": {"name": "r²SCAN in a supercell, on paths from nudged elastic bands in the learned potential PET-MAD", "program": "Our DFT code, with UPET 0.3.1 and ASE 3.30 for the paths", "known_error": "For insulators' own interstitials we have compared only four barriers with measurements, and plain r²SCAN was 0.2 to 0.4 eV too low for F in three fluorites, and 0.06 for Ag in AgBr; the highest of those barriers is about 1.0 eV."}, "notes": ["The barrier is the least energy, above the lowest form of one isolated interstitial, at which the hops that were found join into one network in three directions. The energy to make the interstitial, its binding to other defects, and zero-point motion are left out.", "The supercell has 64 atoms and repeats every 11.4 Å, with the crystal's lattice held. The interstitial is made by adding Al³⁺, against a uniform background charge, so no polaron goes with it. A real interstitial may take a lower charge than that.", "The potential's own values, the hops' lengths and the size corrections come from structures that the learned potential PET-MAD relaxed and DFT didn't. The potential was trained on r²SCAN, and has no notion of charge.", "Each energy has its own size correction, for the strain between the defect and its periodic copies, which the potential finds in a cell of 320 atoms.", "Fixed settings of the search for hops, unless a run says otherwise: BFGS relaxes the defect's forms to 0.015 eV/Å or for 150 steps, whichever comes first. A band starts with 5 to 9 images between its ends, and has springs of 1 eV/Å² and the improved tangent. FIRE moves it to 0.3 eV/Å or for 25 steps, and then, with its top image climbing and looser limits for the others, to 0.04 eV/Å or for 80 steps. A band that passes a resting place is split there. A top image that hasn't settled is then moved on its own, by BFGS. A hop is given up if its ends relax to other places, if over 0.12 eV/Å is left on its top image, or if an atom jumps over 2.2 Å between images. In a larger cell BFGS relaxes each form and saddle to 0.01 eV/Å or for 110 steps, with a saddle kept from moving along its band. Any band still running 120 minutes into the search is stopped, and so is any relaxation at 180 minutes.", "Fixed settings of DFT's correction of a hop: it takes up to 10 quasi-Newton steps, which start from the potential's force constants and move no atom over 0.2 Å. They end once the next is predicted to change the energy by under 0.02 eV, or 0.06 after the last that is allowed, and that change is added. A saddle whose first forces reach 0.15 eV/Å (rms) is also tested by a step off it, if any step is left.", "The remaining notes are on the crystal's structure and ground state.", "The gap in r²SCAN is typically 20 to 30% too narrow, by our tests."], "caution": "Some of these results are doubtful; see the notes after them.", "values": {"barrier_in_all_three_directions_eV": 1.1, "hops_calculated_in_DFT": [{"between": "form B and form C", "length_Å": 2.37, "direction": "along ⟨201⟩", "saddle_above_the_lowest_form_eV": 1.0}, {"between": "form A and form C", "length_Å": 2.52, "direction": "along ⟨201⟩", "saddle_above_the_lowest_form_eV": 1.1}], "energy_above_the_lowest_form_eV": {"form A": 0.0, "form B": 0.07}, "neighbours_of_the_moving_ion": {"at_the_limiting_saddle": "3 As at 2.43 Å, 1 Ga at 2.59 Å and 2 Al at 2.66 Å", "nearest_other_atom_there": "Ga at 3.45 Å", "nearest_As_there_had_they_not_moved": "2.37 to 2.44 Å"}, "size_correction_in_the_barrier_eV": 0.02, "by_the_learned_potential_alone": {"barrier_in_all_three_directions_eV": 0.99, "energies_along_the_limiting_hop_without_size_correction_eV": [0.0, 0.24, 0.73, 0.97, 0.77, 0.41, 0.28], "limiting_hop_bows_by_Å": 0.0}}, "structure": {"cell": {"a": 4.013, "c": 5.668}, "sites": [["Ga", "1a", 0, 0, 0], ["Al", "1c", 0.5, 0.5, 0.5], ["As", "2g", 0, 0.5, 0.2507]], "relaxed_in": "r²SCAN", "starting_structure": "an ordered model of a disordered alloy, made by putting other elements into a structure from the Materials Project or the Crystallography Open Database and relaxing it with the learned potential PET-OMat"}, "ground_state": {"method": "r²SCAN", "program": "our DFT code", "energy_above_hull_meV_per_atom": 4, "magnetic_order": "none"}, "repeats": [{"of": "a search for hops corrected by DFT", "report": ["Barrier for interstitial Al, with the same supercell, interstitial and saddle calculated again in VASP: 1.11 eV. The barrier includes the same +0.02 eV for the cell's size, from structures that the potential relaxed and DFT didn't. Whether the interstitial gives up its charge to the crystal's bands was tested only in our DFT code.", "Only the lowest interstitial and the limiting saddle were repeated. The hops, and any correction for the cell's size, come from structures that the potential relaxed and DFT didn't."]}], "notes_on_the_results": {"notes": ["As the potential relaxes it, without DFT, the interstitial can rest in several forms. Form A is at (0.00, 0.00, 0.50), with 4 As at 2.49 Å, 4 Al at 2.93 Å and 2 Ga at 2.97 Å. Form B, which is 0.14 eV higher, is at (0.50, 0.50, 0.00), with 4 As at 2.48 Å, 2 Al at 2.95 Å and 4 Ga at 2.98 Å. Form C, which is 0.36 eV higher, is at (0.50, 0.00, 0.23), with 2 Ga at 2.61 Å, 2 Al at 2.65 Å and 6 As at 2.74 to 2.98 Å.", "On the potential's interstitial and saddle, r²SCAN found forces of 0.19 eV/Å (rms). Relaxing them in r²SCAN moved atoms by up to 0.20 Å. That took 1 step for the interstitial and 1 step for the saddle.", "The easiest path, which crosses the crystal in the ab plane, takes 1.00 eV, by a calculation that rests partly on structures which only the potential relaxed.", "In the supercell the potential has 0.98 eV for the saddle that limits its own easiest path, and on the same structures, with no atom moved, a second potential, PET-OMat, has 1.02 eV.", "The search follows a limited number of forms and hops, and can miss a lower path. Of 4 candidate hops, 3 were followed to a saddle."]}, "run_times": {"this_property": ["The learned potential PET-MAD, relaxations and nudged elastic bands for an interstitial's hops (65 atoms, at least 3 paths, minima and saddles relaxed again with 321 atoms): 2.2 min on 16 vCPUs (AMD EPYC).", "The learned potential PET-MAD, finite-difference Hessian to precondition DFT's steps, 4 runs (65 atoms): 38 to 42 s each on 4 vCPUs (Intel Xeon), summing to 2.6 min.", "Our DFT code, r²SCAN single point, 11 runs (65 atoms, 1 k-point, charged cell): 23 to 37 s each on 4 vCPUs, summing to 5.7 min.", "Together these used 68 vCPU-minutes."]}}